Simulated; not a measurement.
{"material": "amorphous Si₅₂La₂₅Mg₂₃ oxide", "nominal_atomic_percent": {"La": 9.45, "Mg": 8.7, "O": 62.19, "Si": 19.66}, "how_its_cells_were_made": "The learned potential PET-MAD-S 1.6 cooled 6 melts of about 102 atoms (starting temperature 3800 to 4400 K) at 83 to 97 K/ps, with its pressure corrected to DFT's, to 45% of their starting temperature, and then to 300 K in a few ps. VASP, in r²SCAN+rVV10 without spin, then relaxed each glass's atoms and volume at 0 K. Springs kept the hot anions from pairing. So fast a quench leaves more disorder than a real glass has, and the composition may really crystallise or unmix.", "cells": 6, "density": {"method": "The volume that VASP's r²SCAN+rVV10 gave after the learned potential's quench.", "known_error": "It was 4% from the measured density (root mean square) in 45 oxide glasses and dense films.", "g_per_cm3": 3.78}, "thermal_conductivity": {"method": "Calculated by the harmonic theory of Allen and Feldman, in r²SCAN+rVV10 without spin, by our plane-wave PAW DFT code. That relaxed each cell's atoms again at its volume, to 0.003 eV/Å, and found its force constants by perturbation theory, at 500 eV and Γ. They were interpolated to 4×4×4 wavevectors, with the long-ranged forces of the Born charges. A mode's diffusivity sums its couplings to the others by the heat flux, and we gave that sum's delta function a Gaussian's standard deviation of 1.2 to 1.3 meV, which is four spacings of the lower half of the modes. The modes have Bose–Einstein statistics, and the structure is frozen at every temperature. Anharmonicity, the long free paths of sound waves, any electrons' heat and a film's interfaces are left out.", "known_error": "It usually reads low, and it failed its check on films. For about 55 bulk oxide glasses at room temperature, it gave a median 0.8 of the measured value, and 0.65 to 1.1 for eight in ten. About a quarter of those were measured as diffusivities, which we multiplied by our own heat capacities. For 19 oxide and nitride films the median was 0.8 too, but that range was 0.5 to 1.6, and it predicted the changes between one laboratory's films no better than assuming none. In–Zn and In–Ga–Zn oxides read 0.45 to 0.75, and no oxide of Hf or Zr could be checked. Other temperatures are nearly unchecked, and the cold values can be much lower still, as Si₃N₄'s was at 100 K.", "numerical_tests": "In tests on three to fourteen oxide cells each, other k-points, a higher cutoff or HSE06 moved the value at 300 K by under 2%. Twice the atoms moved Al₂O₃'s by 2%, and SiO₂'s by −1 ± 8%. VASP's force constants, with our own sum, agreed within 3% in two cells.", "at_300_k_w_per_m_k": 0.734, "its_standard_error_over_the_cells": 0.008, "by_cell_at_300_k_w_per_m_k": {"1": 0.74, "2": 0.712, "3": 0.757, "4": 0.748, "5": 0.71, "6": 0.736}, "thermal_diffusivity_at_300_k_mm2_per_s": 0.355, "by_temperature_w_per_m_k": {"100 K": 0.376, "150 K": 0.518, "200 K": 0.616, "250 K": 0.684, "300 K": 0.734, "400 K": 0.8, "500 K": 0.84, "600 K": 0.865}}, "minimum_thermal_conductivity": {"method": "Cahill and Pohl's formula, for comparison, with the speeds of sound from Voigt's averages of VASP's r²SCAN+rVV10 elastic constants. For those a learned potential proposed how the ions follow a strain.", "known_error": "For about 75 oxides and nitrides, the value at 300 K was a median 1.0 times the measured one, and 0.7 to 1.6 for eight in ten. Such cells' Young's moduli average about a fifth under the measured ones, so the speeds are probably a tenth low.", "longitudinal_and_transverse_speeds_km_per_s": [5.43, 2.95], "at_300_k_w_per_m_k": 0.98, "at_high_temperature_w_per_m_k": 1.1}, "thermodynamics": {"method": "Our harmonic sums over the same r²SCAN+rVV10 modes of our DFT code, at constant volume.", "known_error": "They weren't checked against measurements. They leave out anharmonicity, expansion, the glass transition and the configurational entropy.", "heat_capacity_j_per_g_k": {"100 K": 0.219, "150 K": 0.332, "200 K": 0.421, "250 K": 0.491, "300 K": 0.547, "400 K": 0.627, "500 K": 0.679, "600 K": 0.712}, "vibrational_entropy_at_300_k_j_per_k_and_mole_of_atoms": 17.3, "zero_point_energy_mev_per_atom": 85.8}, "vibrations": {"method": "Our sums over the same harmonic r²SCAN+rVV10 modes and Allen–Feldman diffusivities of our DFT code, with the cells pooled. A participation ratio is 1 where all atoms share a mode's energy equally.", "known_error": "They weren't checked against measurements. In four cells of various glasses, VASP's wavenumbers agreed within about 5 cm⁻¹ (root mean square). So small a cell describes the lowest band poorly, and overstates a localised mode's participation ratio.", "columns": ["per cent of the modes", "their mean diffusivity in mm²/s", "per cent of the conductivity at 300 K", "their mean participation ratio at Γ", "per cent of the infrared intensity at Γ, by the Born charges of every cell"], "by_wavenumber_per_cm": {"0 to 100": [8.0, 0.601, 19.9, 0.18, 0.9], "100 to 200": [15.8, 0.435, 27.4, 0.39, 5.2], "200 to 300": [14.6, 0.363, 19.7, 0.43, 6.8], "300 to 400": [13.0, 0.322, 13.9, 0.39, 7.8], "400 to 500": [12.4, 0.281, 10.1, 0.42, 12.0], "500 to 600": [9.2, 0.239, 5.4, 0.35, 8.3], "600 to 700": [3.9, 0.094, 0.7, 0.18, 2.9], "700 to 800": [2.9, 0.057, 0.3, 0.15, 2.8], "800 to 900": [4.2, 0.056, 0.3, 0.09, 11.3], "900 to 1000": [8.3, 0.158, 1.2, 0.17, 25.0], "1000 to 1100": [6.2, 0.22, 1.0, 0.16, 12.6], "1100 to 1200": [1.5, 0.174, 0.1, 0.05, 4.4]}}, "dielectric_response": {"method": "Perturbation theory in r²SCAN+rVV10 by our DFT code, on a shifted 2×2×2 mesh, with the ions' part from the harmonic modes at Γ. One soft mode can dominate that part in a cell, so these are medians over every cell.", "known_error": "These weren't themselves checked against measurements. In 356 oxide cells both constants were a median 2% above those of a method in VASP, whose static constant erred by about 25% against measured oxides. That one was 1.6 to 1.8 times too high for five of nine films with much La or Zr, and only 0.4 to 0.6 of the four highest measured constants, those of Nb₂O₅, SrTa₂O₆, LaLuO₃ and a bismuth borate.", "electronic_dielectric_constant": 2.92, "static_dielectric_constant": 10.4, "mean_born_charges_e": {"La": 3.93, "Mg": 2.05, "O": -1.88, "Si": 3.14}}, "run_times": ["r²SCAN+rVV10 relaxation, perturbation theory with a field and Allen–Feldman sums in our DFT code, 6 runs (98 to 103 atoms): 467 to 552 s each on 16 vCPUs (AMD EPYC)."]}